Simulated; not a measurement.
{"series": "Adatoms on Cu(111) with Ga in a quarter of its top layer", "what_changes": "the adatom", "about": "These values are gathered from the members' own records, and the series may have further members that aren't given here. A pair of members is compared in the methods that have both. The methods disagree on it if two put it in opposite orders, each by more than any stated margin, and it's otherwise too close to tell if one is within that margin. Signs are counted likewise. A percentage is null where the mean size is within the margin. Agreement between methods doesn't show that they're right.", "quantities": [{"quantity": "barrier for hopping, in the easiest direction, in eV", "methods_and_checks": ["Plane-wave PAW in the DFT code. Sites and paths were searched on a learned potential that was corrected to each member's first method, and were converged in every semilocal one, while any hybrid's values are single points. A barrier for hopping is the highest saddle on the lowest route that was found from the adatom's lowest site to a copy of it, less that site's energy. On flat faces, mostly of metals, r²SCAN+rVV10's barriers have a median error of 26% against 87 measurements, which misses our mark of 20%. No strained, capped, alloyed or partly covered metal was among them."], "members": [{"member": "Co", "r²SCAN+rVV10": 0.2, "PBEsol": 0.055}, {"member": "Cu", "r²SCAN+rVV10": 0.168, "PBEsol": 0.183, "RPBE": 0.147}, {"member": "Mo", "r²SCAN+rVV10": 0.104, "PBEsol": 0.119, "RPBE": 0.087}, {"member": "Ru", "r²SCAN+rVV10": 0.117, "PBEsol": 0.113, "RPBE": 0.106}, {"member": "W", "note": "Its own record lists a doubt.", "r²SCAN+rVV10": 0.123, "PBEsol": 0.182, "RPBE": 0.122}], "agreement": {"margin": 0.02, "all methods": {"on_each_member's_sign": {"agree": 5, "disagree": 0}, "on_each_pair's_order": {"agree": 2, "disagree": 4, "too_close_to_tell": 4}}, "PBEsol against r²SCAN+rVV10": {"on_each_member's_sign": {"agree": 5, "disagree": 0}, "on_each_pair's_order": {"agree": 2, "disagree": 4, "too_close_to_tell": 4}, "mean_difference": -0.012, "mean_absolute_difference_as_percent_of_the_mean_size": 33.4, "mean_absolute_difference_in_changes_between_members_as_percent_of_their_mean_size": 175.7}, "RPBE against r²SCAN+rVV10": {"on_each_member's_sign": {"agree": 4, "disagree": 0}, "on_each_pair's_order": {"agree": 3, "disagree": 0, "too_close_to_tell": 3}, "mean_difference": -0.0125, "mean_absolute_difference_as_percent_of_the_mean_size": 9.8, "mean_absolute_difference_in_changes_between_members_as_percent_of_their_mean_size": 33.3}}}, {"quantity": "adsorption energy, in eV", "methods_and_checks": ["Plane-wave PAW in the DFT code. Sites and paths were searched on a learned potential that was corrected to each member's first method, and were converged in every semilocal one, while any hybrid's values are single points. An adsorption energy is from the clean slab and the free atom, and is negative where the atom binds. Against 26 measured adsorption energies of metal atoms, nearly all on metals, r²SCAN+rVV10's median error is 26% (0.53 eV; always guessing the measured median gives 15%), and it binds too strongly in 21. That misses our mark of 10%."], "members": [{"member": "Co", "r²SCAN+rVV10": -3.05, "PBEsol": -3.293, "RPBE": -2.331}, {"member": "Cu", "r²SCAN+rVV10": -3.044, "PBEsol": -3.013, "RPBE": -2.229}, {"member": "Mo", "r²SCAN+rVV10": -2.437, "PBEsol": -2.868, "RPBE": -1.983}, {"member": "Ru", "r²SCAN+rVV10": -3.531, "PBEsol": -4.228, "RPBE": -2.981}, {"member": "W", "note": "Its own record lists a doubt.", "r²SCAN+rVV10": -3.123, "PBEsol": -3.72, "RPBE": -2.673}], "agreement": {"margin": 0.02, "all methods": {"on_each_member's_sign": {"agree": 5, "disagree": 0}, "on_each_pair's_order": {"agree": 9, "disagree": 0, "too_close_to_tell": 1}}, "PBEsol against r²SCAN+rVV10": {"on_each_member's_sign": {"agree": 5, "disagree": 0}, "on_each_pair's_order": {"agree": 9, "disagree": 0, "too_close_to_tell": 1}, "mean_difference": -0.387, "mean_absolute_difference_as_percent_of_the_mean_size": 13.2, "mean_absolute_difference_in_changes_between_members_as_percent_of_their_mean_size": 79.8}, "RPBE against r²SCAN+rVV10": {"on_each_member's_sign": {"agree": 5, "disagree": 0}, "on_each_pair's_order": {"agree": 9, "disagree": 0, "too_close_to_tell": 1}, "mean_difference": 0.598, "mean_absolute_difference_as_percent_of_the_mean_size": 19.7, "mean_absolute_difference_in_changes_between_members_as_percent_of_their_mean_size": 43.9}}}, {"quantity": "barrier for exchange with a surface atom, in eV", "methods_and_checks": ["Plane-wave PAW in the DFT code. Sites and paths were searched on a learned potential that was corrected to each member's first method, and were converged in every semilocal one, while any hybrid's values are single points. In an exchange the adatom takes a surface atom's place, and that atom becomes the adatom. On flat faces, mostly of metals, r²SCAN+rVV10's barriers have a median error of 26% against 87 measurements, which misses our mark of 20%. No strained, capped, alloyed or partly covered metal was among them."], "members": [{"member": "Ru", "PBEsol": 0.606, "RPBE": 0.456}, {"member": "W", "note": "Its own record lists a doubt.", "r²SCAN+rVV10": 0.597, "PBEsol": 0.583, "RPBE": 0.434}], "agreement": {"margin": 0.02, "all methods": {"on_each_member's_sign": {"agree": 2, "disagree": 0}, "on_each_pair's_order": {"agree": 1, "disagree": 0}}, "RPBE against PBEsol": {"on_each_member's_sign": {"agree": 2, "disagree": 0}, "on_each_pair's_order": {"agree": 1, "disagree": 0}, "mean_difference": -0.149, "mean_absolute_difference_as_percent_of_the_mean_size": 25.1, "mean_absolute_difference_in_changes_between_members_as_percent_of_their_mean_size": 4.3}}}]}